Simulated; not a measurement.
{"formula": "Cs3TlCa2Cl9", "space_group": "P-3m1", "property": "magnetic ground state among collinear orders", "method": {"name": "r²SCAN+rVV10", "program": "dft", "known_error": "On insulators without a U in our tests, it told rightly whether a magnet has a net moment or is an antiferromagnet in 124 of 135, missed measured ordered moments by 0.4 μB on average, and gave an order to 9 of 22 that really have none. Its competing phases and elements may have used any of our builds. Put on one zero, their energies agreed within 0.13 meV per atom in nine of ten, but about one magnetic run in fifty ended in another state."}, "notes": ["The moments are spins alone, and a site's is that within a sphere whose radius is about 0.4 of its atom's shortest bond.", "A label such as Cl2 counts that element's sites, in the structure's order.", "The values with spin–orbit coupling rest on a further run, with no atom moved and the spins started along c. All the others leave it out.", "The nearest spins form triangles, whose three spins can't all be opposed. So a non-collinear order, which this search leaves out, may be lower."], "caution": "Some of these results are doubtful; see the notes after them.", "values": {"magnetic_order": "antiferromagnetic", "kind_of_order_is_decided_in_this_method": true, "net_moment_μB_per_formula_unit": 0.0, "site_moments_μB": {"Tl": [0.29, -0.29], "Cl2": [0.08, -0.08]}, "with_spin_orbit": {"sizes_of_spin_moments_μB": {"Tl": 0.29}}, "without_it_on_the_same_k_points": {"sizes_of_spin_moments_μB": {"Tl": 0.29}}, "list_of_orders": [{"order": "the ground state's order (spins opposed in 2/3 of the Tl–Tl pairs at 7.66 Å and none at 9.39 Å)", "energy_meV_per_magnetic_atom": -5.4}, {"order": "spins opposed in 2/3 of the Tl–Tl pairs at 7.66 Å and all at 9.39 Å", "energy_meV_per_magnetic_atom": -5.2}, {"order": "spins opposed in none of the Tl–Tl pairs at 7.66 Å and all at 9.39 Å", "energy_meV_per_magnetic_atom": -0.6}, {"order": "parallel spins", "energy_meV_per_magnetic_atom": 0}]}, "structure": {"cell": {"a": 7.659, "c": 9.387}, "sites": [["Cs", "1a", 0, 0, 0], ["Cs", "2d", "1/3", "2/3", 0.3374], ["Tl", "1b", 0, 0, 0.5], ["Ca", "2d", "1/3", "2/3", 0.8394], ["Cl", "3e", 0.5, 0, 0], ["Cl", "6i", 0.1697, 0.8303, 0.671]], "relaxed_in": "r²SCAN+rVV10", "starting_structure": "a calculated one from the Alexandria database"}, "ground_state": {"method": "r²SCAN+rVV10", "program": "dft", "energy_above_hull_meV_per_atom": 53}, "notes_on_the_results": {"notes": ["By their coarse meshes of k-points, the list's energies can be several meV off.", "Spins are opposed in 2/3 of the Tl–Tl pairs at 7.66 Å and in none at 9.39 Å. The spins form alternating (100) layers, 6.6 Å apart. With its spins parallel, the net moment is 1.00 μB per formula unit, which counts the spin outside the spheres too.", "This is the lowest state found from five collinear starts. The list's distances and energies, per Tl, are from rougher runs with fewer k-points, on the structure relaxed from parallel spins. With the full k-points, and relaxed only where that promised a gain, this state lies 5.3 meV per Tl below parallel spins. Relaxing this order promised next to no gain, so its structure is the one to which the parallel start relaxed. The list leaves out the state without moments, which lies at +73.", "In r²SCAN+rVV10, a gap as narrow as this crystal's is often half the real one, or less.", "By the formula's charges, its Tl has a partly filled s shell, so in the real crystal those ions may split into two valences, and have no moments. In our tests the lowest forms of BaBiO₃, SrBiO₃ and BiO₂ had two Bi sites and no moments."]}}